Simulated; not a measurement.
{"formula": "TaNbMo3", "space_group": "C2/m", "property": "orbital make-up of the electronic states", "method": {"name": "r²SCAN, with Löwdin's projections of the states", "program": "our DFT code", "known_error": "In our tests on 61 crystals, our DFT code and VASP agreed within 0.05 eV on a centre and 1 point on a share nine times in ten, but another choice of orbitals often changes a share by 10 to 60% of itself, and typically moves a centre by 0.1 eV, or by 0.3 for an early metal's d and 0.7 for a metal's p."}, "notes": ["Our DFT code projects the states on free atoms' orbitals, made orthogonal by Löwdin's method, and our own script averages over energy, so counts and shares are approximate.", "A shell's centre is the mean energy of the middle 80% of its filled states, over all its element's atoms, and its marks are the means around their 10% and 90% points. Its count includes its share of the bonds, so a formally empty shell has one too.", "Energies are from the Fermi level, and states are counted down to −17 eV. A shell may have gaps between its marks, so its centre is a mean and needn't be a level. Weight in a distant band can pull a mark far out, and the centre too.", "Densities of states are of both spins, and are converged to about 5%, except beside narrow peaks and in dips. Those at the Fermi level are averaged over about 0.1 eV, so beside a steep edge they take in its tail.", "The rest of the states lies in shells that aren't named, such as most elements' outer s, or in no orbital, as between the atoms. Most metals' empty p shells aren't projected on, so their neighbours' counts and shares take in part of that weight.", "These states are calculated without spin–orbit coupling, which would split Ta 5d."], "values": {"filled_shells": {"Ta 5d": {"electrons_per_atom": 3.9, "centre_eV": -2.2, "lower_mark_eV": -4.1, "upper_mark_eV": -0.6}, "Nb 4d": {"electrons_per_atom": 4.2, "centre_eV": -2.18, "lower_mark_eV": -4.1, "upper_mark_eV": -0.6}, "Mo 4d": {"electrons_per_atom": 5.2, "centre_eV": -2.36, "lower_mark_eV": -4.1, "upper_mark_eV": -0.8}}, "states_at_the_fermi_level_per_eV_per_atom": 0.5, "mean_states_per_eV_per_atom_in_ranges_from_the_fermi_level": {"−1.5 to 0 eV": 1.12, "−0.3 to 0 eV": 0.57, "0 to 0.3 eV": 0.46, "0 to 1.5 eV": 0.6}, "shares_at_the_fermi_level_percent": {"Mo 4d": 44, "Nb 4d": 18, "Ta 5d": 18, "the rest": 19}, "states_at_the_fermi_level_per_eV_per_atom_of_its_element": {"Ta 5d": 0.45, "Nb 4d": 0.46, "Mo 4d": 0.37}}, "structure": {"cell": {"a": 9.577, "b": 4.54, "c": 7.863, "beta": 105.91}, "sites": [["Ta", "4i", 0.0532, 0, 0.3502], ["Nb", "4i", 0.4467, 0, 0.1479], ["Mo", "4i", 0.149, 0, 0.0486], ["Mo", "4i", 0.2502, 0, 0.7484], ["Mo", "4i", 0.3515, 0, 0.4494]], "relaxed_in": "r²SCAN", "starting_structure": "a calculated one from the Alexandria database"}, "ground_state": {"method": "r²SCAN", "program": "our DFT code", "energy_above_hull_meV_per_atom": 59, "magnetic_order": "none"}, "notes_on_the_results": {"notes": ["Within 1.5 eV of the Fermi level the density of states, per eV and atom and averaged over about 0.1 eV, is highest (1.64) at −1.15 eV. It stays above half of that from −2.73 to −0.43 eV, which reaches beyond those 1.5 eV. Within 1.5 eV of the Fermi level it is lowest (0.42) at +0.30 eV."]}, "run_times": {"this_property": ["Our DFT code, r²SCAN single point with density of states (10 atoms, 405 k-points, 2,304-point k-mesh for the density of states): 50 s on 16 vCPUs (AMD EPYC)."]}}